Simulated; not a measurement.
{"formula": "BaRhSn5", "space_group": "P4/mmm", "property": "plasma frequency and Fermi velocity", "method": {"name": "r²SCAN", "program": "The DFT code and BoltzTraP2 26.3.1", "known_error": "In our tests on 28 metals, its plasma frequencies missed the measured ones by 13% in the median and were mostly too high, most of all in the magnets Fe and FeSn, at 1.7 and 2.6 times the measured."}, "notes": ["BoltzTraP2 interpolated the bands from 715 irreducible k-points. The sums over the Fermi surface are at 300 K, without spin–orbit coupling. The plasma frequency is Drude's, unscreened. All electrons are taken to have one mean free path λ, which isn't calculated. Correlations that make electrons heavier are left out.", "The remaining notes are on the crystal's structure and ground state.", "r²SCAN puts grey tin, the reference for Sn, about 0.1 eV per atom too far below white tin, the metal (against the real difference in Mehl et al., arXiv:2010.07168). So a metal's formation energy can be about 0.1 eV too high for each Sn atom, as our fit to measured intermetallics also finds, with a wide scatter. That changes its energy above the hull only where elemental Sn is a competing phase."], "values": {"plasma_frequency_eV": 3.49, "rms_fermi_velocity_1e5_m_per_s": 7.02, "resistivity_times_mean_free_path_1e-16_ohm_m2": 30.5, "lowest_plasma_frequency_eV": 3.11, "highest_plasma_frequency_eV": 3.67, "resistivity_times_mean_free_path_along_best_axis_1e-16_ohm_m2": 28.7, "resistivity_times_mean_free_path_along_worst_axis_1e-16_ohm_m2": 34.7}, "structure": {"cell": {"a": 4.795, "c": 7.98}, "sites": [["Ba", "1a", 0, 0, 0], ["Rh", "1b", 0, 0, 0.5], ["Sn", "1c", 0.5, 0.5, 0], ["Sn", "4i", 0, 0.5, 0.3142]], "relaxed_in": "r²SCAN", "starting_structure": "a calculated one from the Alexandria database"}, "ground_state": {"method": "r²SCAN", "program": "dft", "energy_above_hull_meV_per_atom": 114, "magnetic_order": "none"}, "notes_on_the_results": {"notes": ["The plasma frequency is 3.67 eV in the ab plane and 3.11 along c, with a root mean square of 3.49. On their own k-mesh, these sums have 0.25 states per eV and atom at the Fermi level.", "The resistivity times λ is 28.7 × 10⁻¹⁶ Ω m² in the ab plane and 34.7 along c, with a harmonic mean of 30.5."]}, "run_times": {"this_property": ["r²SCAN single point with band energies, 2 runs (7 atoms, 256 k-points): 12 s (bands at 50 k-points) and 13 s (bands at 126 k-points) on 4 vCPUs (AMD EPYC).", "r²SCAN single point with band energies, 5 runs (7 atoms, 256 k-points): from 8 s (bands at 320 k-points) to 13 s (bands at 715 k-points) on 16 vCPUs (AMD EPYC), summing to 48 s.", "BoltzTraP2, band interpolation and Boltzmann transport, 4 runs (7 atoms, 5 bands): from 3 s (50 irreducible k-points) to 7 s (715 irreducible k-points) on 4 vCPUs (AMD EPYC), summing to 18 s.", "Together these used 16 vCPU-minutes."]}}